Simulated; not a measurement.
{"formula": "Re2O7", "space_group": "P2_12_12_1", "property": "a calculation that gave no result", "of": "relaxed structure and ground state", "method": {"name": "MS2", "program": "VASP 6.6.1", "in_general": "The crystal is relaxed with density functional theory in VASP, a plane-wave PAW code, using MS2, a meta-GGA functional, with spin. DFT starts from a learned potential's guess (PET-MAD or PET-OMat) where that lies near the starting structure, and from the starting structure too where the guess goes far. A few collinear magnetic orders are tried wherever a moment survives, and the relaxation keeps the starting symmetry unless such an order lowers it. All this is at 0 K, for perfectly ordered crystals, without zero-point energy, spin–orbit coupling, a Hubbard U or long-range dispersion forces. VASP gives the energies, forces and stresses, and our own optimiser moves the atoms and the cell, with the stress corrected for the finite cutoff. In our tests, runs on one structure settled in states up to 0.17 eV per atom apart, and volumes were up to 8% too small."}, "notes": ["Its times may leave out other runs that it had begun."], "structure": {"relaxed_in": null, "starting_structure": "a measured one from the Crystallography Open Database", "before_relaxation": {"space_group": "P2_12_12_1", "cell": {"a": 5.448, "b": 12.508, "c": 15.196}, "sites": [["Re", "4a", 0.0629, 0.2326, 0.1363], ["Re", "4a", 0.0656, 0.4749, 0.8697], ["Re", "4a", 0.1745, 0.0262, 0.8573], ["Re", "4a", 0.192, 0.7803, 0.1365], ["O", "4a", 0.011, 0.2522, 0.2725], ["O", "4a", 0.013, 0.5006, 0.7349], ["O", "4a", 0.017, 0.2157, 0.0273], ["O", "4a", 0.019, 0.4482, 0.9747], ["O", "4a", 0.033, 0.7372, 0.0437], ["O", "4a", 0.037, 0.9853, 0.9504], ["O", "4a", 0.042, 0.2904, 0.65], ["O", "4a", 0.079, 0.052, 0.3421], ["O", "4a", 0.217, 0.0837, 0.6313], ["O", "4a", 0.231, 0.8386, 0.3622], ["O", "4a", 0.234, 0.4191, 0.3822], ["O", "4a", 0.238, 0.6261, 0.3375], ["O", "4a", 0.245, 0.8753, 0.6628], ["O", "4a", 0.25, 0.3394, 0.1359]]}}, "notes_on_the_results": {"notes": ["The electrons did not reach self-consistency."]}, "run_times": {"this_calculation": ["The learned potential PET-MAD, first guess at the structure, which DFT may not use (72 atoms): 17 s on 4 vCPUs (Intel Xeon).", "VASP, MS2 single point, with its SCF unconverged, 2 runs (72 atoms, 6 k-points, spin-polarised, light settings): 2.2 to 2.4 h each on 16 vCPUs (AMD EPYC).", "VASP, check of an input that wasn't run, unfinished: 1 s on 16 vCPUs (AMD EPYC).", "Together these used 73 vCPU-hours."]}}